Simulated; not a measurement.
{"what": "The least recoil energy that knocks Cu off a surface, as in sputtering and in the ion step of plasma atomic layer etching", "surface": "bare Cu(111), then modified (added H: 18 in the cell, or 27.3 per nm²)", "kick": "It's given to the Cu atom, along the outward normal.", "series": "Other records change the material, its ending, the modifier, its coverage, the kicked atoms or the angle.", "method": "Born–Oppenheimer molecular dynamics in plane-wave PAW DFT, with r²SCAN in VASP, a cutoff of 400 eV and no dipole correction. It has a shifted 2×2 mesh, Gaussian smearing of 0.2 eV, whose free energy it follows, and the PAW files Cu and H.", "search": "The kicked atoms are given one common velocity, and the rest start still, at 0 K. Velocity Verlet moves them on VASP's forces, with no thermostat and a time step that keeps each move under about 0.1 Å. As bonds stretch, the electrons are solved again from spin-polarised starts, and a lower state is taken. A trial near the threshold then goes back to about where that state became the lower. The energy that it still gains is added to the outward motion of the kicked atoms and their ligands. A trial ends once the leading atom has turned back, or has come clear, with whatever it carries, by 2.5 Å more than the covalent radii's sum and at least 4 Å, or by 0.8 Å less once it's over the whole slab and pulled by under 0.2 eV/Å. One that does neither in 1.6 ps or 700 steps, or that nears the slab's next image, counts as not leaving. One that is clear counts as leaving if it has energy to spare. That is its kinetic energy along the normal, less the binding that remains and the numerical drift of the total energy, of which a hot molecule, or one with atoms that weren't kicked, is charged only its rise's share. The binding comes from the slab and the fragment calculated apart, each neutral and as it stands. Kicks are tried until one that takes it off and one that doesn't lie within 6%. That assumes that a stronger kick never does less, which can fail where the atom runs into others or can take them with it. Where that seemed likely, a weaker kick was tried too.", "limits": "This is one site and one direction, and counts only the first flight. What leaves is taken to be neutral, and the electrons stay in their lowest state that was found. Their total spin is free to change, which a real flight may be too quick for, and would then cost more. There are no vibrations, which would spread the threshold, and no spin–orbit coupling, which would lower it for a heavy open-shell atom. It isn't the ion energy at which sputtering begins, since an ion passes on only part of its energy, and that has to be turned outwards.", "check_against_measurements": "Three thresholds in r²SCAN were checked against electron-beam damage. A threshold's largest part is the energy to free an atom, which was checked by 24 elements' cohesive energies, without zero-point or spin–orbit terms. In r²SCAN those are a mean of 0.36 eV (6%) off, and the differences between elements 0.51 eV (25%), of which 94% have the right sign. The three thresholds meet the marks that were set beforehand, but those differences miss theirs, of 20%, so a comparison between elemental solids is rough. Cu's own cohesive energy is 3.86 eV, 10.7% over the measured one (Kittel, 2005). Its bonds to other elements weren't checked.", "slab": "Cu₆₀H₁₈, over 66 Å². The slab was cut from the bulk crystal, with 5 atomic layers. The lowest 2 are held at the bulk's places. The modified layer is the lowest, in r²SCAN+rVV10 in our DFT code, of those that learned potentials proposed after 20,663 trial structures. A plasma leaves a layer that is less ordered, and often thicker. Its lattice is r²SCAN+rVV10's, from our DFT code. Its free atoms were relaxed in r²SCAN in VASP, to a largest force of 0.03 eV/Å.", "threshold_in_r²SCAN": {"eV": 5.87, "between_eV": [5.713, 6.027], "found": "as the middle of those two kicks, to within 2.7%", "the_Cu_leaves_just_above_it_as": "CuH"}, "the_kicked_atoms": {"about": "In r²SCAN, before the kick. Bonds are judged by distance, up to 1.25 times the covalent radii's sum, but none is counted between a compound's cations, and only one for an H on a non-metal. Bader's charges scatter by about 0.1 e between like atoms.", "kicked_mass_Da": 63.5, "depth_of_the_Cu_under_the_highest_atom_Å": 0.98, "bonds_to_the_rest_Å": {"Cu–Cu": [2.49, 2.52, 2.53, 2.55, 2.55, 2.56, 2.83, 2.89, 2.92], "Cu–H": [1.65, 1.7, 1.71, 2.02]}, "in_the_way": "Going straight, a kicked Cu would pass 1.45 Å from H 49. They're 1.70 Å apart at rest, and their covalent radii sum to 1.63. So it probably has to squeeze past, and the threshold may not be a measure of its bonds alone.", "Bader_charges_e": {"the_kicked_Cu": 0.32, "mean_of_the_atoms_that_hold_it": {"Cu": 0.24, "H": -0.25}}}, "frozen_removal_energy": {"about": "The energy to take the kicked atoms far away with every atom frozen, theirs and the slab's, as single points on the r²SCAN structure. The slab and the free atoms are each neutral, and each the lowest that a few starting spins led to. The other methods start from r²SCAN's electronic states, and only rVV10 has long-range dispersion. Nothing relaxes, so it's more than a desorption energy.", "eV": {"r²SCAN": 4.82, "r²SCAN+rVV10": 5.07, "PBEsol": 5.09, "RPBE": 3.6}, "the_methods": "agree that it costs energy", "spread_eV": 1.49, "spread_%_of_r²SCAN's": 30.9, "moments_in_r²SCAN_μB": {"free Cu": 1, "the slab that is left": 0.0}}, "trials_in_r²SCAN": [{"kick_eV": 4.856, "outcome": "the Cu turned back", "after_fs": 489, "steps_calculated": 262, "highest_rise_Å": 4.39, "gained_by_changes_of_spin_state_eV": 0.01, "drift_of_the_total_energy_%_of_the_kick": 12.1}, {"kick_eV": 5.713, "outcome": "the Cu turned back", "after_fs": 477, "steps_calculated": 300, "highest_rise_Å": 5.35, "drift_of_the_total_energy_%_of_the_kick": 12.2}, {"kick_eV": 6.027, "outcome": "CuH leaves", "after_fs": 261, "steps_calculated": 153, "highest_rise_Å": 5.93, "binding_that_remains_eV": 0.07, "spare_eV": 0.28, "drift_of_the_total_energy_%_of_the_kick": 8.7}, {"kick_eV": 7.042, "outcome": "CuH₂ leaves", "after_fs": 160, "steps_calculated": 107, "highest_rise_Å": 5.22, "binding_that_remains_eV": 0.08, "spare_eV": 1.71, "gained_by_changes_of_spin_state_eV": 0.03, "drift_of_the_total_energy_%_of_the_kick": 8.2}], "the_slowest_flight_that_left": {"about": "In r²SCAN, after the kick of 6.027 eV. The rise, the kinetic energy and the pull are along the normal, for the centre of mass of the kicked atoms with any ligands that hung on them, less any that have broken away. Their moment is that within the PAW spheres, which hold only part of it.", "columns": ["fs", "rise_Å", "kinetic_energy_eV", "the_cell's_potential_energy_eV", "pull_back_eV_per_Å", "moment_μB"], "rows": [[13.58, 0.58, 5.83, 0.11, 0.29, 0.0], [24.33, 1.03, 5.66, 0.41, 0.63, 0.0], [37.48, 1.56, 5.0, 1.09, 1.79, 0.0], [50.68, 2.05, 4.03, 2.01, 2.19, 0.0], [66.08, 2.55, 3.01, 2.95, 2.02, 0.0], [83.69, 3.04, 2.16, 3.64, 1.63, 0.0], [104.25, 3.51, 1.48, 4.18, 1.14, 0.0], [129.84, 4.0, 0.98, 4.36, 0.34, 0.0], [161.63, 4.52, 0.81, 4.79, -0.2, 0.0], [194.51, 5.02, 0.7, 5.08, 0.21, 0.0], [229.21, 5.51, 0.62, 5.13, 0.41, 0.0]], "hardest_pull_eV_per_Å": 2.19, "at_a_rise_of_Å": 2.05, "as_CuH_comes_clear": {"angle_from_the_normal_deg": 30, "kinetic_energy_of_its_sideways_motion_eV": 0.19, "kinetic_energy_of_its_rotation_and_vibration_eV": 0.07, "kinetic_energy_of_the_slab_eV": 0.87, "largest_move_of_an_atom_of_the_slab_Å": 2.01}}, "least_energy_of_a_particle_that_could_give_the_kick": {"about": "By the kinematics of one elastic head-on collision, from the r²SCAN threshold. They hold only for one direct hit from behind the atom, as by an electron that has crossed a thin foil, and aren't thresholds for a plasma's ions.", "an_ion_eV": {"He": 26.3, "Ne": 8.02, "Ar": 6.19, "Kr": 5.98, "Xe": 6.68}, "an_electron_keV": 148.0}, "tests_of_the_method": {"The frozen removal energy in r²SCAN on a shifted 4×4 mesh": {"eV": 4.85, "difference_eV": 0.04, "difference_%": 0.8}}, "structure": {"about": "In Å, with atoms counted from 0.", "cell": [[8.721, 0.0, 0.0], [-4.36, 7.553, 0.0], [0.0, 0.0, 23.6]], "symbols": ["Cu", "Cu", "Cu", "Cu", "Cu", "Cu", "Cu", "Cu", "Cu", "Cu", "Cu", "Cu", "Cu", "Cu", "Cu", "Cu", "Cu", "Cu", "Cu", "Cu", "Cu", "Cu", "Cu", "Cu", "Cu", "Cu", "Cu", "Cu", "Cu", "Cu", "Cu", "Cu", "Cu", "Cu", "Cu", "Cu", "Cu", "Cu", "Cu", "Cu", "Cu", "Cu", "H", "H", "H", "H", "H", "H", "H", "H", "H", "Cu", "Cu", "Cu", "Cu", "Cu", "Cu", "Cu", "Cu", "Cu", "Cu", "Cu", "Cu", "Cu", "Cu", "Cu", "Cu", "Cu", "Cu", "H", "H", "H", "H", "H", "H", "H", "H", "H"], "positions": [[-1.454, 2.518, 2.0], [-1.454, 5.035, 2.0], [-3.634, 6.294, 2.0], [0.727, 1.259, 2.0], [0.727, 3.776, 2.0], [2.907, 0.0, 2.0], [2.907, 2.518, 2.0], [2.907, 5.035, 2.0], [0.727, 6.294, 2.0], [5.087, 1.259, 2.0], [5.087, 3.776, 2.0], [7.267, 0.0, 2.0], [-0.727, 1.259, 4.056], [-0.727, 3.776, 4.056], [-2.907, 5.035, 4.056], [1.454, 0.0, 4.056], [1.454, 2.518, 4.056], [-0.727, 6.294, 4.056], [3.634, 1.259, 4.056], [3.634, 3.776, 4.056], [1.454, 5.035, 4.056], [5.814, 0.0, 4.056], [5.814, 2.518, 4.056], [3.634, 6.294, 4.056], [-0.006, -0.012, 6.155], [-0.001, 2.508, 6.189], [2.177, 1.248, 6.158], [4.363, -0.015, 6.149], [4.357, 2.496, 6.152], [6.533, 1.238, 6.142], [-3.619, 6.288, 8.259], [0.721, 1.253, 8.261], [2.884, -0.029, 8.262], [0.703, 6.289, 8.267], [5.087, 1.249, 8.275], [7.27, 0.01, 8.262], [-4.329, 4.937, 10.749], [0.02, -0.097, 10.52], [-2.137, 6.203, 10.413], [0.06, 4.963, 10.522], [4.417, -0.081, 10.739], [2.227, 6.2, 11.214], [3.585, 3.819, 9.27], [-0.674, 3.665, 11.291], [5.692, -2.543, 9.214], [3.619, -1.393, 11.364], [5.801, -0.007, 11.731], [3.676, 6.369, 9.211], [-2.796, 4.971, 11.367], [3.815, 6.269, 11.636], [1.365, 4.856, 11.633], [-2.186, 3.764, 6.155], [-2.181, 6.285, 6.188], [-0.004, 5.025, 6.159], [2.182, 3.761, 6.147], [2.177, 6.273, 6.15], [4.353, 5.014, 6.14], [-5.799, 10.065, 8.259], [-1.459, 5.029, 8.261], [0.704, 3.747, 8.262], [-1.477, 10.066, 8.267], [2.907, 5.026, 8.273], [5.09, 3.786, 8.262], [-6.509, 8.713, 10.751], [-2.161, 3.679, 10.52], [-4.318, 9.979, 10.413], [-2.12, 8.739, 10.522], [2.237, 3.695, 10.737], [0.046, 9.976, 11.214], [1.406, 7.594, 9.272], [-2.854, 7.442, 11.291], [3.512, 1.233, 9.215], [1.438, 2.383, 11.363], [3.621, 3.769, 11.73], [1.496, 10.146, 9.211], [-4.976, 8.747, 11.367], [1.635, 10.045, 11.637], [-0.815, 8.632, 11.634]], "held_atoms": [0, 1, 2, 3, 4, 5, 6, 7, 8, 9, 10, 11, 12, 13, 14, 15, 16, 17, 18, 19, 20, 21, 22, 23], "kicked_atoms": [36], "direction_of_the_kick": [0, 0, 1], "moves_of_over_0.2_Å_by_the_end_of_the_trial_at_6.027_eV": {"Cu 36": [-1.16, 0.18, 5.93], "Cu 37": [0.16, 0.05, -0.17], "Cu 41": [0.39, -0.45, 0.99], "H 42": [-0.11, 0.03, 0.18], "H 46": [0.71, -0.2, 0.62], "H 48": [-0.22, -0.05, -0.46], "H 49": [-0.39, -1.93, 0.45], "Cu 63": [0.12, -0.23, 0.44], "Cu 66": [0.14, 0.01, 0.33], "Cu 68": [0.0, -0.01, 0.22], "H 69": [0.01, 0.09, 0.4], "H 73": [-0.72, 0.8, 3.61], "H 75": [0.19, -0.09, 0.04], "H 77": [0.13, -0.04, 0.27]}}, "run_times": ["r²SCAN relaxation in VASP (78 atoms): 2,568 s on 32 vCPUs (Intel Xeon).", "single point in VASP (r²SCAN), 6 runs (75 to 78 atoms): 452 to 1,922 s each on 32 vCPUs (AMD EPYC, Intel Xeon).", "single points of a free atom or molecule in VASP, in several spin states (r²SCAN), 3 runs (1 to 3 atoms): 78 to 181 s each on 16 vCPUs (AMD EPYC, Intel Xeon).", "a leg of a r²SCAN trajectory in VASP, 19 runs (78 atoms): 1,149 to 9,874 s each on 32 vCPUs (AMD EPYC, Intel Xeon).", "single points in VASP (r²SCAN, r²SCAN+rVV10, PBEsol, RPBE), 2 runs (77 to 78 atoms): 365 to 504 s each on 32 vCPUs (AMD EPYC, Intel Xeon).", "single points of a free atom or molecule in VASP, in several spin states (r²SCAN, r²SCAN+rVV10, PBEsol, RPBE) (1 atoms): 105 s on 16 vCPUs (AMD EPYC).", "r²SCAN single point in VASP, with Bader's charges by critic2 (78 atoms): 273 s on 32 vCPUs (AMD EPYC)."]}